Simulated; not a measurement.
{"formula": "Mg3B7O13S", "space_group": "I-4c2", "property": "Bader charges", "method": {"name": "r²SCAN, with Bader's analysis of the density", "program": "our DFT code", "known_error": "In our tests on over 100 crystals, our DFT code's and VASP's mean charges of an element differed by 0.01 e in the median, and by about 0.3 e at most, in perchlorates, where our DFT code's match a calculation with all the electrons."}, "notes": ["Sites are numbered by element in the order of the structure's list, and are given only where an element's atoms differ by 0.05 e or more.", "A Bader charge is not an oxidation state: in a salt it's usually smaller, and in an alloy it also counts how the atoms share the space.", "Our own script averages the atoms' charges, and gives any maximum of the density on a bond between two like atoms of a non-metal or metalloid to those atoms.", "The remaining notes are on the crystal's structure and ground state.", "Where the moments lie on non-metals, the gap in r²SCAN can be far narrower than a hybrid functional's.", "r²SCAN can choose the wrong magnetic order, or give one to a crystal that really has none."], "caution": "The crystal's structure or ground state is in some doubt; see the notes after the results.", "values": {"mean_charges_e": {"Mg": 1.77, "B": 2.43, "O": -1.65, "S": -0.89}, "charges_of_unlike_sites_e": {"O1": -1.55, "O2": -1.65, "O3": -1.66, "O4": -1.66}, "mean_basin_volumes_Å3": {"Mg": 5.3, "B": 1.2, "O": 12.4, "S": 33.4}}, "structure": {"cell": {"a": 8.525, "c": 12.045}, "sites": [["Mg", "4b", 0, 0, 0], ["Mg", "8e", 0.2205, 0.2205, 0.25], ["B", "4c", 0, 0.5, 0.25], ["B", "8h", 0.249, 0.749, 0], ["B", "16i", 0.0018, 0.339, 0.9197], ["O", "4d", 0, 0.5, 0], ["O", "16i", 0.0798, 0.3818, 0.8187], ["O", "16i", 0.0839, 0.2212, 0.9804], ["O", "16i", 0.1591, 0.2996, 0.4021], ["S", "4a", 0, 0, 0.25]], "relaxed_in": "r²SCAN", "starting_structure": "a calculated one from the Open Quantum Materials Database"}, "ground_state": {"method": "r²SCAN", "program": "our DFT code", "energy_above_hull_meV_per_atom": 43, "magnetic_order": "ferromagnetic", "kind_of_order_is_decided_in_this_method": false}, "notes_on_the_results": {"notes": ["The remaining notes are on the crystal's structure and ground state.", "The crystal's relaxation began in space group F-43c with 48 atoms in the primitive cell, and didn't keep that symmetry.", "The magnetic order is undecided, since the lowest states are too close to rank with confidence.", "The gap depends on the order: in r²SCAN and on the same k-points, another state, with opposed spins and no net moment, has a gap that is 0.10 eV wider."]}, "run_times": {"this_property": ["Our DFT code, r²SCAN single point with Bader charges (96 atoms, 75 k-points, spin-polarised): 3.5 min on 16 vCPUs (AMD EPYC)."]}}